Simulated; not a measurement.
{"series": "HCl splitting across the bonds of organosilicate glass (SiCOH) with one methyl group to each Si", "what_changes": "the bond", "about": "These values are gathered from the members' own records, and the series may have further members that aren't given here. A pair of members is compared in the methods that have both. The methods disagree on it if two put it in opposite orders, each by more than any stated margin, and it's otherwise too close to tell if one is within that margin. Signs are counted likewise. A percentage is null where the mean size is within the margin. Agreement between methods doesn't show that they're right.", "quantities": [{"quantity": "the lowest top over the free gas, in eV", "methods_and_checks": ["Plane-wave PAW DFT in VASP 6.6.1, at Γ, in periodic amorphous cells with no surface, which a learned potential quenched or annealed and DFT relaxed. The learned potential PET-MAD searched the bonds, and r²SCAN+rVV10 repeated a few. The other methods are single points at its structures. A molecule H–Y splits across a bond M–X, to give M–Y and X–H. It reacts, with no second one to help it, and energies have no zero-point term. A top is a path's highest saddle, and its barrier counts from the lowest minimum found before it, inside the film. A lowest value is among the few bonds that DFT repeated, and a typical one is a mean over about three near the potential's median. Energies over the free gas include the strain of making room in a cell of fixed volume, which a surface would spare, and which can outweigh the bonds' own energies in a dense film or for a large molecule. At a metal, Y usually ends among several cations, of which M is only one and needn't be the nearest, so a film's different bonds can give much the same products. In a silicate X may have no second Si, so that the reaction there cuts no bridge between two Si. These reactions missed our thin check against measurements: the lowest energies of reaction were about 1.1 eV (530%) too low, the measured ones lay between our lowest and typical ones, and one of three orders was wrong. In small molecules all four functionals put such tops about 0.2 eV (15%) under CCSD(T)'s, so their agreement doesn't bound the error. A typical value is also unsure by about 0.2 eV (11 to 27%), from the choice of bonds. In films with a metal, a harder search moved values by up to 0.4 eV (about half their size), and a large molecule's typical ones by far more."], "members": [{"member": "Si–CH₃", "r²SCAN+rVV10": 1.15, "r²SCAN": 1.4, "rev-vdW-DF2": 1.15, "PBE0-D3(BJ)": 1.25}, {"member": "Si–O", "r²SCAN+rVV10": 0.81, "r²SCAN": 1.04, "rev-vdW-DF2": 0.75, "PBE0-D3(BJ)": 0.81}], "agreement": {"margin": 0.1, "all methods": {"on_each_member's_sign": {"agree": 2, "disagree": 0}, "on_each_pair's_order": {"agree": 1, "disagree": 0}}, "r²SCAN against r²SCAN+rVV10": {"on_each_member's_sign": {"agree": 2, "disagree": 0}, "on_each_pair's_order": {"agree": 1, "disagree": 0}, "mean_difference": 0.24, "mean_absolute_difference_as_percent_of_the_mean_size": 24.5, "mean_absolute_difference_in_changes_between_members_as_percent_of_their_mean_size": 5.9}, "rev-vdW-DF2 against r²SCAN+rVV10": {"on_each_member's_sign": {"agree": 2, "disagree": 0}, "on_each_pair's_order": {"agree": 1, "disagree": 0}, "mean_difference": -0.03, "mean_absolute_difference_as_percent_of_the_mean_size": 3.1, "mean_absolute_difference_in_changes_between_members_as_percent_of_their_mean_size": 17.6}, "PBE0-D3(BJ) against r²SCAN+rVV10": {"on_each_member's_sign": {"agree": 2, "disagree": 0}, "on_each_pair's_order": {"agree": 1, "disagree": 0}, "mean_difference": 0.05, "mean_absolute_difference_as_percent_of_the_mean_size": 5.1, "mean_absolute_difference_in_changes_between_members_as_percent_of_their_mean_size": 29.4}}}, {"quantity": "the barrier at the bond with the lowest top, in eV", "methods_and_checks": ["Plane-wave PAW DFT in VASP 6.6.1, at Γ, in periodic amorphous cells with no surface, which a learned potential quenched or annealed and DFT relaxed. The learned potential PET-MAD searched the bonds, and r²SCAN+rVV10 repeated a few. The other methods are single points at its structures. A molecule H–Y splits across a bond M–X, to give M–Y and X–H. It reacts, with no second one to help it, and energies have no zero-point term. A top is a path's highest saddle, and its barrier counts from the lowest minimum found before it, inside the film. A lowest value is among the few bonds that DFT repeated, and a typical one is a mean over about three near the potential's median. Energies over the free gas include the strain of making room in a cell of fixed volume, which a surface would spare, and which can outweigh the bonds' own energies in a dense film or for a large molecule. At a metal, Y usually ends among several cations, of which M is only one and needn't be the nearest, so a film's different bonds can give much the same products. In a silicate X may have no second Si, so that the reaction there cuts no bridge between two Si. These reactions missed our thin check against measurements: the lowest energies of reaction were about 1.1 eV (530%) too low, the measured ones lay between our lowest and typical ones, and one of three orders was wrong. In small molecules all four functionals put such tops about 0.2 eV (15%) under CCSD(T)'s, so their agreement doesn't bound the error. A typical value is also unsure by about 0.2 eV (11 to 27%), from the choice of bonds. In films with a metal, a harder search moved values by up to 0.4 eV (about half their size), and a large molecule's typical ones by far more."], "members": [{"member": "Si–CH₃", "r²SCAN+rVV10": 1.5, "r²SCAN": 1.52, "rev-vdW-DF2": 1.48, "PBE0-D3(BJ)": 1.59}, {"member": "Si–O", "r²SCAN+rVV10": 1.3, "r²SCAN": 1.32, "rev-vdW-DF2": 1.24, "PBE0-D3(BJ)": 1.3}], "agreement": {"margin": 0.1, "all methods": {"on_each_member's_sign": {"agree": 2, "disagree": 0}, "on_each_pair's_order": {"agree": 1, "disagree": 0}}, "r²SCAN against r²SCAN+rVV10": {"on_each_member's_sign": {"agree": 2, "disagree": 0}, "on_each_pair's_order": {"agree": 1, "disagree": 0}, "mean_difference": 0.02, "mean_absolute_difference_as_percent_of_the_mean_size": 1.4, "mean_absolute_difference_in_changes_between_members_as_percent_of_their_mean_size": 0.0}, "rev-vdW-DF2 against r²SCAN+rVV10": {"on_each_member's_sign": {"agree": 2, "disagree": 0}, "on_each_pair's_order": {"agree": 1, "disagree": 0}, "mean_difference": -0.04, "mean_absolute_difference_as_percent_of_the_mean_size": 2.9, "mean_absolute_difference_in_changes_between_members_as_percent_of_their_mean_size": 20.0}, "PBE0-D3(BJ) against r²SCAN+rVV10": {"on_each_member's_sign": {"agree": 2, "disagree": 0}, "on_each_pair's_order": {"agree": 1, "disagree": 0}, "mean_difference": 0.045, "mean_absolute_difference_as_percent_of_the_mean_size": 3.2, "mean_absolute_difference_in_changes_between_members_as_percent_of_their_mean_size": 45.0}}}, {"quantity": "the lowest energy of reaction, in eV", "methods_and_checks": ["Plane-wave PAW DFT in VASP 6.6.1, at Γ, in periodic amorphous cells with no surface, which a learned potential quenched or annealed and DFT relaxed. The learned potential PET-MAD searched the bonds, and r²SCAN+rVV10 repeated a few. The other methods are single points at its structures. A molecule H–Y splits across a bond M–X, to give M–Y and X–H. It reacts, with no second one to help it, and energies have no zero-point term. A top is a path's highest saddle, and its barrier counts from the lowest minimum found before it, inside the film. A lowest value is among the few bonds that DFT repeated, and a typical one is a mean over about three near the potential's median. Energies over the free gas include the strain of making room in a cell of fixed volume, which a surface would spare, and which can outweigh the bonds' own energies in a dense film or for a large molecule. At a metal, Y usually ends among several cations, of which M is only one and needn't be the nearest, so a film's different bonds can give much the same products. In a silicate X may have no second Si, so that the reaction there cuts no bridge between two Si. These reactions missed our thin check against measurements: the lowest energies of reaction were about 1.1 eV (530%) too low, the measured ones lay between our lowest and typical ones, and one of three orders was wrong. In small molecules all four functionals put such tops about 0.2 eV (15%) under CCSD(T)'s, so their agreement doesn't bound the error. A typical value is also unsure by about 0.2 eV (11 to 27%), from the choice of bonds. In films with a metal, a harder search moved values by up to 0.4 eV (about half their size), and a large molecule's typical ones by far more."], "members": [{"member": "Si–CH₃", "r²SCAN+rVV10": -1.25, "r²SCAN": -1.25, "rev-vdW-DF2": -1.18, "PBE0-D3(BJ)": -1.19}, {"member": "Si–O", "r²SCAN+rVV10": -0.32, "r²SCAN": -0.12, "rev-vdW-DF2": -0.32, "PBE0-D3(BJ)": -0.33}], "agreement": {"margin": 0.1, "all methods": {"on_each_member's_sign": {"agree": 2, "disagree": 0}, "on_each_pair's_order": {"agree": 1, "disagree": 0}}, "r²SCAN against r²SCAN+rVV10": {"on_each_member's_sign": {"agree": 2, "disagree": 0}, "on_each_pair's_order": {"agree": 1, "disagree": 0}, "mean_difference": 0.1, "mean_absolute_difference_as_percent_of_the_mean_size": 12.7, "mean_absolute_difference_in_changes_between_members_as_percent_of_their_mean_size": 21.5}, "rev-vdW-DF2 against r²SCAN+rVV10": {"on_each_member's_sign": {"agree": 2, "disagree": 0}, "on_each_pair's_order": {"agree": 1, "disagree": 0}, "mean_difference": 0.035, "mean_absolute_difference_as_percent_of_the_mean_size": 4.5, "mean_absolute_difference_in_changes_between_members_as_percent_of_their_mean_size": 7.5}, "PBE0-D3(BJ) against r²SCAN+rVV10": {"on_each_member's_sign": {"agree": 2, "disagree": 0}, "on_each_pair's_order": {"agree": 1, "disagree": 0}, "mean_difference": 0.025, "mean_absolute_difference_as_percent_of_the_mean_size": 4.5, "mean_absolute_difference_in_changes_between_members_as_percent_of_their_mean_size": 7.5}}}, {"quantity": "a typical top over the free gas, in eV", "methods_and_checks": ["Plane-wave PAW DFT in VASP 6.6.1, at Γ, in periodic amorphous cells with no surface, which a learned potential quenched or annealed and DFT relaxed. The learned potential PET-MAD searched the bonds, and r²SCAN+rVV10 repeated a few. The other methods are single points at its structures. A molecule H–Y splits across a bond M–X, to give M–Y and X–H. It reacts, with no second one to help it, and energies have no zero-point term. A top is a path's highest saddle, and its barrier counts from the lowest minimum found before it, inside the film. A lowest value is among the few bonds that DFT repeated, and a typical one is a mean over about three near the potential's median. Energies over the free gas include the strain of making room in a cell of fixed volume, which a surface would spare, and which can outweigh the bonds' own energies in a dense film or for a large molecule. At a metal, Y usually ends among several cations, of which M is only one and needn't be the nearest, so a film's different bonds can give much the same products. In a silicate X may have no second Si, so that the reaction there cuts no bridge between two Si. These reactions missed our thin check against measurements: the lowest energies of reaction were about 1.1 eV (530%) too low, the measured ones lay between our lowest and typical ones, and one of three orders was wrong. In small molecules all four functionals put such tops about 0.2 eV (15%) under CCSD(T)'s, so their agreement doesn't bound the error. A typical value is also unsure by about 0.2 eV (11 to 27%), from the choice of bonds. In films with a metal, a harder search moved values by up to 0.4 eV (about half their size), and a large molecule's typical ones by far more."], "members": [{"member": "Si–CH₃", "note": "It's over 3 bonds.", "r²SCAN+rVV10": 1.6, "r²SCAN": 1.85, "rev-vdW-DF2": 1.62, "PBE0-D3(BJ)": 1.72}, {"member": "Si–O", "note": "It's over 3 bonds.", "r²SCAN+rVV10": 1.25, "r²SCAN": 1.51, "rev-vdW-DF2": 1.21, "PBE0-D3(BJ)": 1.29}], "agreement": {"margin": 0.1, "all methods": {"on_each_member's_sign": {"agree": 2, "disagree": 0}, "on_each_pair's_order": {"agree": 1, "disagree": 0}}, "r²SCAN against r²SCAN+rVV10": {"on_each_member's_sign": {"agree": 2, "disagree": 0}, "on_each_pair's_order": {"agree": 1, "disagree": 0}, "mean_difference": 0.255, "mean_absolute_difference_as_percent_of_the_mean_size": 17.9, "mean_absolute_difference_in_changes_between_members_as_percent_of_their_mean_size": 2.9}, "rev-vdW-DF2 against r²SCAN+rVV10": {"on_each_member's_sign": {"agree": 2, "disagree": 0}, "on_each_pair's_order": {"agree": 1, "disagree": 0}, "mean_difference": -0.01, "mean_absolute_difference_as_percent_of_the_mean_size": 2.1, "mean_absolute_difference_in_changes_between_members_as_percent_of_their_mean_size": 17.1}, "PBE0-D3(BJ) against r²SCAN+rVV10": {"on_each_member's_sign": {"agree": 2, "disagree": 0}, "on_each_pair's_order": {"agree": 1, "disagree": 0}, "mean_difference": 0.08, "mean_absolute_difference_as_percent_of_the_mean_size": 5.6, "mean_absolute_difference_in_changes_between_members_as_percent_of_their_mean_size": 22.9}}}, {"quantity": "a typical barrier, in eV", "methods_and_checks": ["Plane-wave PAW DFT in VASP 6.6.1, at Γ, in periodic amorphous cells with no surface, which a learned potential quenched or annealed and DFT relaxed. The learned potential PET-MAD searched the bonds, and r²SCAN+rVV10 repeated a few. The other methods are single points at its structures. A molecule H–Y splits across a bond M–X, to give M–Y and X–H. It reacts, with no second one to help it, and energies have no zero-point term. A top is a path's highest saddle, and its barrier counts from the lowest minimum found before it, inside the film. A lowest value is among the few bonds that DFT repeated, and a typical one is a mean over about three near the potential's median. Energies over the free gas include the strain of making room in a cell of fixed volume, which a surface would spare, and which can outweigh the bonds' own energies in a dense film or for a large molecule. At a metal, Y usually ends among several cations, of which M is only one and needn't be the nearest, so a film's different bonds can give much the same products. In a silicate X may have no second Si, so that the reaction there cuts no bridge between two Si. These reactions missed our thin check against measurements: the lowest energies of reaction were about 1.1 eV (530%) too low, the measured ones lay between our lowest and typical ones, and one of three orders was wrong. In small molecules all four functionals put such tops about 0.2 eV (15%) under CCSD(T)'s, so their agreement doesn't bound the error. A typical value is also unsure by about 0.2 eV (11 to 27%), from the choice of bonds. In films with a metal, a harder search moved values by up to 0.4 eV (about half their size), and a large molecule's typical ones by far more."], "members": [{"member": "Si–CH₃", "note": "It's over 3 bonds.", "r²SCAN+rVV10": 2.08, "r²SCAN": 2.1, "rev-vdW-DF2": 2.09, "PBE0-D3(BJ)": 2.18}, {"member": "Si–O", "note": "It's over 3 bonds.", "r²SCAN+rVV10": 1.6, "r²SCAN": 1.63, "rev-vdW-DF2": 1.54, "PBE0-D3(BJ)": 1.62}], "agreement": {"margin": 0.1, "all methods": {"on_each_member's_sign": {"agree": 2, "disagree": 0}, "on_each_pair's_order": {"agree": 1, "disagree": 0}}, "r²SCAN against r²SCAN+rVV10": {"on_each_member's_sign": {"agree": 2, "disagree": 0}, "on_each_pair's_order": {"agree": 1, "disagree": 0}, "mean_difference": 0.025, "mean_absolute_difference_as_percent_of_the_mean_size": 1.4, "mean_absolute_difference_in_changes_between_members_as_percent_of_their_mean_size": 2.1}, "rev-vdW-DF2 against r²SCAN+rVV10": {"on_each_member's_sign": {"agree": 2, "disagree": 0}, "on_each_pair's_order": {"agree": 1, "disagree": 0}, "mean_difference": -0.025, "mean_absolute_difference_as_percent_of_the_mean_size": 1.9, "mean_absolute_difference_in_changes_between_members_as_percent_of_their_mean_size": 14.6}, "PBE0-D3(BJ) against r²SCAN+rVV10": {"on_each_member's_sign": {"agree": 2, "disagree": 0}, "on_each_pair's_order": {"agree": 1, "disagree": 0}, "mean_difference": 0.06, "mean_absolute_difference_as_percent_of_the_mean_size": 3.3, "mean_absolute_difference_in_changes_between_members_as_percent_of_their_mean_size": 16.7}}}, {"quantity": "a typical energy of reaction, in eV", "methods_and_checks": ["Plane-wave PAW DFT in VASP 6.6.1, at Γ, in periodic amorphous cells with no surface, which a learned potential quenched or annealed and DFT relaxed. The learned potential PET-MAD searched the bonds, and r²SCAN+rVV10 repeated a few. The other methods are single points at its structures. A molecule H–Y splits across a bond M–X, to give M–Y and X–H. It reacts, with no second one to help it, and energies have no zero-point term. A top is a path's highest saddle, and its barrier counts from the lowest minimum found before it, inside the film. A lowest value is among the few bonds that DFT repeated, and a typical one is a mean over about three near the potential's median. Energies over the free gas include the strain of making room in a cell of fixed volume, which a surface would spare, and which can outweigh the bonds' own energies in a dense film or for a large molecule. At a metal, Y usually ends among several cations, of which M is only one and needn't be the nearest, so a film's different bonds can give much the same products. In a silicate X may have no second Si, so that the reaction there cuts no bridge between two Si. These reactions missed our thin check against measurements: the lowest energies of reaction were about 1.1 eV (530%) too low, the measured ones lay between our lowest and typical ones, and one of three orders was wrong. In small molecules all four functionals put such tops about 0.2 eV (15%) under CCSD(T)'s, so their agreement doesn't bound the error. A typical value is also unsure by about 0.2 eV (11 to 27%), from the choice of bonds. In films with a metal, a harder search moved values by up to 0.4 eV (about half their size), and a large molecule's typical ones by far more."], "members": [{"member": "Si–CH₃", "note": "It's over 3 bonds.", "r²SCAN+rVV10": -1.11, "r²SCAN": -1.12, "rev-vdW-DF2": -1.04, "PBE0-D3(BJ)": -1.05}, {"member": "Si–O", "note": "It's over 3 bonds.", "r²SCAN+rVV10": 0.27, "r²SCAN": 0.51, "rev-vdW-DF2": 0.28, "PBE0-D3(BJ)": 0.27}], "agreement": {"margin": 0.1, "all methods": {"on_each_member's_sign": {"agree": 2, "disagree": 0}, "on_each_pair's_order": {"agree": 1, "disagree": 0}}, "r²SCAN against r²SCAN+rVV10": {"on_each_member's_sign": {"agree": 2, "disagree": 0}, "on_each_pair's_order": {"agree": 1, "disagree": 0}, "mean_difference": 0.115, "mean_absolute_difference_as_percent_of_the_mean_size": 18.1, "mean_absolute_difference_in_changes_between_members_as_percent_of_their_mean_size": 18.1}, "rev-vdW-DF2 against r²SCAN+rVV10": {"on_each_member's_sign": {"agree": 2, "disagree": 0}, "on_each_pair's_order": {"agree": 1, "disagree": 0}, "mean_difference": 0.04, "mean_absolute_difference_as_percent_of_the_mean_size": 5.8, "mean_absolute_difference_in_changes_between_members_as_percent_of_their_mean_size": 4.3}, "PBE0-D3(BJ) against r²SCAN+rVV10": {"on_each_member's_sign": {"agree": 2, "disagree": 0}, "on_each_pair's_order": {"agree": 1, "disagree": 0}, "mean_difference": 0.03, "mean_absolute_difference_as_percent_of_the_mean_size": 4.3, "mean_absolute_difference_in_changes_between_members_as_percent_of_their_mean_size": 4.3}}}]}